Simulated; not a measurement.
{"fragment": "CH2", "formula": "CH2", "face": "ZrSi₂(021)", "about": "Part of a network of reactions for the thermal atomic layer deposition of ZrSi2 on itself. The slab was cut from the crystal at rev-vdW-DF2's lattice (a = 3.698, b = 14.789, c = 3.674 Å), and is 8.9 Å thick, with its lowest 56% of atoms held and Si outermost. In rev-vdW-DF2 it had the lowest surface energy, by only 2.8%, of 36 endings of 9 low-index faces that aren't polar, each in its smallest cell, at chemical potentials midway between those of the film's equilibria with its two neighbouring solids. In rev-vdW-DF2's tests of this slab with Cl, CO and an adatom, a finer k-mesh than the energies' moved an energy of adsorption by up to 0.02 eV (1.3%), a wider cell (where the site was the same) by 0.03 eV (2.3%), and more held layers by 0.10 eV (7.1%), where the percentages are of those energies' mean size. By rev-vdW-DF2's static energies this ending would take up more Si even at the film's Si-poor limit, so a lone fragment here binds to a face that would probably be partly covered.", "method": "Plane-wave PAW DFT. rev-vdW-DF2 made the structures and vibrations, from starts that learned potentials proposed, and r²SCAN+rVV10, optB88-vdW and RPBE are single points on those structures. optB88-vdW is close kin to rev-vdW-DF2, so their agreement shows little, and RPBE has no dispersion, so it binds large fragments too weakly. A star marks what is adsorbed. Each fragment is alone in its cell on a clean face, where a film that grows is crowded and rough. Energies are electronic, with no zero-point energy unless they say so. The slab is Zr18Si36, with its lowest 30 atoms held, in a cell of 0.92 nm² by 22.5 Å, with a dipole correction. Its k-mesh is 2×2 shifted for structures and 3×3 for energies, which are extrapolated from a Gaussian smearing of 0.2 eV. Each energy had a search for lower electronic states. rev-vdW-DF2's also tested for a magnet, and the other methods have spin only where it found one. Free molecules and solids were relaxed in rev-vdW-DF2 too, in cells and meshes of their own, and each method has one cutoff for them and the slab. Atoms count as bonded within 1.22 times the sum of their covalent radii plus 0.1 Å, and hollows of different stacking aren't told apart. Wavenumbers are with the slab held still, so by the reduced mass the stretch of a bond to one of its atoms is too low, by up to about half where that atom is much the lighter.", "search": "The learned potential PET-MAD relaxed 32 starts, which were made by docking it at random sites. It then tried 16 changes to the lowest. Another learned potential relaxed 96 more starts. DFT relaxed 2 of the proposed structures.", "known_errors": ["Against 9 binding energies of H, O and small molecules on Ru, Rh and Ir, derived from measurements, the mean absolute error was 0.33 eV (29% of the mean size) in rev-vdW-DF2, 0.49 (43%) in r²SCAN+rVV10, 0.33 (29%) in optB88-vdW and 0.29 (25%) in RPBE. In rev-vdW-DF2, all of them were too strong. RPBE's error is mostly that of NH₃ and two alkanes, which it binds too weakly or not at all. In rev-vdW-DF2, 7 differences between them of over 0.2 eV (0.61 on average) were 25% off, and 100% had the right sign. So rev-vdW-DF2 missed our pass mark (0.2 eV and 25%, with differences under 50% off and 85% right in sign). Trends between faces are barely tested. No measured case had a halogen, a precursor or a large ligand, or was on Mo or a compound.", "A random 75 early fragments were searched again, about three times as hard and from another seed. In rev-vdW-DF2 that found a state over 0.1 eV lower (3% of a mean formation energy) in 6 of them, by at most 0.8 eV. The larger ones among them had had about 50 to 65 starts on PET-MAD, where later ones have 112."], "formation_energy_eV": {"reaction": "CH4(g) → CH2* + H2(g)", "rev-vdW-DF2": 0.51, "r²SCAN+rVV10": 0.51, "optB88-vdW": 0.49, "RPBE": 0.91, "range": "0.42 eV, 69% of their mean size (0.02 eV without RPBE)", "signs": "agree"}, "in_rev-vdW-DF2": {"bonded": "C to 1 Si and 1 Zr", "bonds_to_the_slab_Å": {"C1–Si(s)": [1.83], "C1–Zr(s)": [2.36]}, "own_bonds_Å": {"C1–H2": 1.1, "C1–H3": 1.1}, "bader_charge_e": -1.1, "bader_charges_e": {"C1": -1.17, "H2": 0.04, "H3": 0.04}, "work_function_eV": {"clean": 4.95, "with_it": 4.84}, "d_band_centre_of_the_bonded_atoms_when_clean_eV": 1.31, "largest_move_of_a_slab_atom_Å": 0.15, "wavenumbers_cm-1": "148 320 461 592 671 703 1293 2974 3052", "poses_and_their_eV_above_it_on_the_structures_mesh": [["C to 1 Si and 1 Zr", 0.0], ["C to 1 Si and 2 Zr", 0.1]], "structure_Å": "C1 0.00 0.00 0.85; H2 0.44 0.81 1.45; H3 -0.58 -0.71 1.45; Zr(s) -1.26 0.85 -0.96; Si(s) 1.05 -0.71 -0.47"}, "run_times": ["a search for a fragment's poses with the learned potential PET-MAD (57 atoms): 198 s on 16 vCPUs (Intel Xeon).", "relaxations with a learned potential, and not DFT (57 atoms): 11 s on one shared H100.", "rev-vdW-DF2 relaxation of a slab, 3 runs (54 to 57 atoms): 18 to 92 s each on 16 vCPUs (AMD EPYC, Intel Xeon).", "rev-vdW-DF2 single point on a slab, with a search for lower electronic states, 3 runs (54 to 57 atoms): 11 to 324 s each on 16 vCPUs (AMD EPYC, Intel Xeon).", "r²SCAN+rVV10 single point on a slab, with a search for lower electronic states, 2 runs (54 to 57 atoms): 40 to 44 s each on 16 vCPUs (AMD EPYC).", "optB88-vdW single point on a slab, with a search for lower electronic states, 2 runs (54 to 57 atoms): 22 to 50 s each on 16 vCPUs (AMD EPYC, Intel Xeon).", "RPBE single point on a slab, with a search for lower electronic states, 2 runs (54 to 57 atoms): 12 to 51 s each on 16 vCPUs (AMD EPYC, Intel Xeon).", "rev-vdW-DF2 force constants of an adsorbate by finite differences in the DFT code (57 atoms): 470 s on 16 vCPUs (Intel Xeon)."]}